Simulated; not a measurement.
{"formula": "Ca(OH)Cl", "space_group": "P6_3mc", "property": "point defect", "of": {"defect": "interstitial Cl"}, "method": {"name": "HSE06 supercell at one k-point, with the atoms held where r²SCAN left them after a search in PBEsol, and corrected for its size", "program": "VASP 6.6.1, with our DFT code for the band gap and the permittivities, and pydefect 0.10.1 for the correction"}, "notes": ["Charges from +1 to −1 were calculated, in a supercell of 56 atoms whose images lie 10.2 Å apart. There, at one mean-value k-point, away from Γ, VASP relaxed twelve defect structures with PBEsol, and then, with r²SCAN, the best at each charge that the defect held. A relaxation stops, often at its first step in the second functional, once it is predicted to gain under 4 meV more in the first or 8 meV in the second, and that gain is counted. One that runs out of steps may have up to 50 meV left. The size correction (after Kumagai and Oba) uses a static permittivity of 6.2 to 7.0 by axis.", "The remaining notes are on the crystal's structure and ground state.", "The gap in r²SCAN is typically 20 to 30% too narrow, by our tests."], "caution": "Some of these results are doubtful; see the notes after them.", "structure": {"cell": {"a": 3.866, "c": 9.81}, "sites": [["Ca", "2b", "1/3", "2/3", 0], ["O", "2a", 0, 0, 0.0667], ["H", "2a", 0, 0, 0.1652], ["Cl", "2b", "1/3", "2/3", 0.3164]], "relaxed_in": "r²SCAN", "starting_structure": "a calculated one from the Materials Project"}, "values": {"host_band_gap_eV": 6.89, "stable_charges": [1, 0, -1], "transition_levels": [{"charges": "+1/0", "above_valence_band_eV": 2.08, "below_conduction_band_eV": 4.82}, {"charges": "0/-1", "above_valence_band_eV": 2.09, "below_conduction_band_eV": 4.8}]}, "ground_state": {"method": "r²SCAN", "program": "our DFT code", "energy_above_hull_meV_per_atom": 0, "magnetic_order": "none"}, "notes_on_the_results": {"notes": ["VASP then ran HSE06 on three of the defect's structures and on the perfect cell, with the atoms held. Those are the states that were stable in r²SCAN or might become so, and the hybrid hasn't tested any other charge. The valence-band top is the perfect cell's highest level, moved by r²SCAN's step from its k-point to the true top, and the gap of 6.9 eV is HSE06's by our DFT code.", "As the Fermi level rises through the gap, the defect's charge goes from +1 to 0, then −1. (+1/0) lies 2.08 eV above the valence-band top and 4.82 eV below the conduction-band bottom. (0/−1) lies 2.09 eV above the valence-band top and 4.80 eV below the conduction-band bottom.", "Counting from the valence-band top, the study from r²SCAN's energies, in the same gap, has (+1/0) at 1.84 eV; (0/−1) at 2.21 eV.", "At a charge of −1, it has 3 H at 2.53 Å, 4 Ca at 2.73 Å, 3 O at 2.79 Å and 3 Cl at 3.03 Å. At a charge of 0, with one unpaired electron and 88% of the atoms' spin on one O and one Cl, it has 1 O at 2.32 Å, 1 H at 2.47 Å, 1 Ca at 2.64 Å and 1 Cl at 2.92 Å, and one H atom has moved 2.0 Å away from it. At a charge of +1, it has 1 O at 1.83 Å, 1 H at 2.19 Å and 1 Cl at 2.36 Å, and one H atom has moved 1.5 Å away from it.", "Each charge's spin was chosen at a k-point that splits degenerate levels, and in PBEsol unless another came close there, so a higher one may be the true one. Only its likeliest places were calculated, so a lower one may have been missed. At a charge of 0 it has pushed one H so far that it may have taken that atom's site, and left that atom as the interstitial. The two may then cost less apart. Only the nearest neighbours are listed, so longer bonds may be left out.", "The charge 0 is stable by only 0.01 eV, which is within this method's error, so it may not be stable at all. HSE06 often makes so wide a gap too narrow, by a few tenths of an eV or, in the widest, by over 2 eV, so levels may lie further from one edge or both than is given, and one just inside the true gap may be missed."], "on_the_method": {"known_error": "This sort of defect wasn't checked systematically, but donors' levels deeper than 0.1 eV were 0.3 eV from measured ones on average, and anion vacancies' 0.5 eV."}}, "run_times": {"this_property": ["Our DFT code, r²SCAN single point (8 atoms, 108 k-points): 7 s on 4 vCPUs (Intel Xeon).", "Our DFT code, HSE06 single point with band energies (8 atoms, 50 k-points, bands at 1 k-point): 7 s on 16 vCPUs (AMD EPYC).", "Our DFT code, r²SCAN single point with band energies (8 atoms, 192 k-points, bands at 4 k-points): 8 s on 4 vCPUs (Intel Xeon).", "Our DFT code, r²SCAN DFPT Γ-point phonons, permittivity and Born charges with their ground state (8 atoms, 108 k-points, further k-points of its own for the field's response): 23 s on 4 vCPUs (AMD EPYC).", "pydefect, finite-size charge corrections, 14 runs: 2 to 4 s each on 4 vCPUs, summing to 32 s.", "Its runs, timed or not, include those on the perfect crystal, and the semilocal search for the defect's structures."]}}